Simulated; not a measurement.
{"formula": "Ca8PtZn2", "space_group": "Cm", "property": "electric field gradients and quadrupole couplings", "method": {"name": "r²SCAN", "program": "dft", "known_error": "These runs use's own PAW data, which differ from the ground state's."}, "notes": ["The gradients are for atoms at rest. Vzz is the tensor's principal value of largest size. A coupling is the size of eQVzz/h, for the isotope's tabulated quadrupole moment Q (Stone, IAEA, INDC(NDS)-0833, 2021). A site's number counts its element's sites in the structure's order.", "Spin–orbit coupling is left out, which can move the gradients at and beside Pt. In our tests it moved some heavy elements' by next to nothing, and Bi's in Bi₂Se₃ by over half.", "We haven't compared a gradient at Pt with measurement, so the known error doesn't cover it."], "caution": "Some of these results are doubtful; see the notes after them.", "structure": {"cell": {"a": 8.73, "b": 14.018, "c": 6.614, "beta": 116.66}, "sites": [["Ca", "2a", 0, 0, 0], ["Ca", "2a", 0.3228, 0, 0.6134], ["Ca", "4b", 0.1469, 0.3139, 0.7863], ["Ca", "4b", 0.3843, 0.3753, 0.4085], ["Ca", "4b", 0.4378, 0.1292, 0.1551], ["Pt", "2a", 0.6571, 0, 0.0256], ["Zn", "4b", 0.1875, 0.1909, 0.3414]], "relaxed_in": "r²SCAN", "starting_structure": "a calculated one from the Alexandria database"}, "values": {"sites": {"Ca1": {"Vzz_1e21_V_per_m2": -1.04, "asymmetry": 0.58, "isotope": "43Ca", "quadrupole_coupling_size_MHz": 1.02, "highest_NQR_line_MHz": 0.211}, "Ca2": {"Vzz_1e21_V_per_m2": -2.02, "asymmetry": 0.62, "isotope": "43Ca", "quadrupole_coupling_size_MHz": 1.99, "highest_NQR_line_MHz": 0.41}, "Ca3": {"Vzz_1e21_V_per_m2": -2.67, "asymmetry": 0.09, "isotope": "43Ca", "quadrupole_coupling_size_MHz": 2.63, "highest_NQR_line_MHz": 0.564}, "Ca4": {"Vzz_1e21_V_per_m2": 0.76, "asymmetry": 0.76, "isotope": "43Ca", "quadrupole_coupling_size_MHz": 0.749, "highest_NQR_line_MHz": 0.151}, "Ca5": {"Vzz_1e21_V_per_m2": -3.08, "asymmetry": 1.0, "isotope": "43Ca", "quadrupole_coupling_size_MHz": 3.04, "highest_NQR_line_MHz": 0.581}, "Pt": {"Vzz_1e21_V_per_m2": 5.98, "asymmetry": 0.85, "Vzz_axis": "towards a neighbouring Ca"}, "Zn": {"Vzz_1e21_V_per_m2": 2.27, "asymmetry": 0.67, "isotope": "67Zn", "quadrupole_coupling_size_MHz": 6.68, "highest_NQR_line_MHz": 1.87}}}, "ground_state": {"method": "r²SCAN", "program": "dft", "energy_above_hull_meV_per_atom": 74, "magnetic_order": "none", "kind_of_order_is_decided_in_this_method": false}, "notes_on_the_results": {"notes": ["By Löwdin's projections in the DFT code, Pt's d orbitals hold 9.21 electrons, and dxy + dx²−y² − (dxz + dyz)/2 − dz² is 0.00, with z along the axis of Vzz. These counts move charge from anions to cations, so they compare only between sites with like neighbours, and to about 0.03 electron. A positive imbalance makes Vzz more positive, but uneven p orbitals, which aren't counted, often outweigh it.", "The gradient at Pt is what is left of large parts that cancel.", "At Ca1, Ca2, Ca3, Ca4, Ca5 and Zn, a coarser mesh of k-points may change the gradient by up to a quarter, or by 0.04 × 10²¹ V/m² where it is small.", "Where the asymmetry is near 1, Vzz's sign and axis say little."]}, "run_times": {"this_property": ["r²SCAN single point with electric field gradients (11 atoms, 576 k-points): 3.3 min on 4 vCPUs (Intel Xeon).", "r²SCAN single point with electric field gradients on a coarser k-mesh as a check (11 atoms, 240 k-points): 56 s on 4 vCPUs (Intel Xeon).", "r²SCAN single point (11 atoms, 240 k-points): 79 s on 16 vCPUs (Intel Xeon).", "Together these used 38 vCPU-minutes."]}}